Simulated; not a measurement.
{"formula": "Zr2Ga", "space_group": "I4/mcm", "property": "relaxed structure and ground state", "method": {"name": "PBE+D3", "program": "dft", "in_general": "The crystal is relaxed with density functional theory in a plane-wave PAW code, using PBE+D3, with spin. That is PBE, a GGA functional, with the D3(BJ) correction for dispersion forces. DFT starts from a learned potential's guess (PET-MAD or PET-OMat) where that lies near the starting structure, and from the starting structure too where the guess goes far. A few collinear magnetic orders are tried wherever a moment survives, and the relaxation keeps the starting symmetry unless such an order lowers it. All this is at 0 K, for perfectly ordered crystals, without zero-point energy, spin–orbit coupling or a Hubbard U."}, "values": {"volume_Å3_per_atom": 19.73, "density_g_per_cm3": 7.07, "formation_energy_eV_per_atom": -0.507, "band_gap_eV": 0.0, "magnetic_order": "none"}, "structure": {"cell": {"a": 6.625, "c": 5.395}, "sites": [["Zr", "8h", 0.1534, 0.6534, 0], ["Ga", "4a", 0, 0, 0.25]], "relaxed_in": "PBE+D3", "starting_structure": "a measured one from the Crystallography Open Database", "before_relaxation": {"space_group": "I4/mcm", "cell": {"a": 6.708, "c": 5.437}, "sites": [["Zr", "8h", 0.1543, 0.6543, 0], ["Ga", "4a", 0, 0, 0.25]]}}, "measured": ["Measured at an unlisted temperature: a = 6.708 Å and c = 5.437 Å (Havinga et al., Journal of the Less-Common Metals 27, 169, 1972; COD 1524521). The relaxed volume is 3.2% smaller. In the measured cell, the relaxed fractional coordinates put every atom within 0.01 Å of its measured place."], "notes_on_the_results": {"notes": ["Relaxed Zr₂Ga: space group I4/mcm, 6 atoms in the primitive cell, 19.73 Å³ per atom, 7.07 g/cm³", "Neighbours: Zr has 4 Ga at 2.85 Å and 11 Zr (1 at 2.87 and 10 at 3.25 to 3.55 Å). Ga has 2 Ga at 2.70 Å and 8 Zr at 2.85 Å.", "Formation energy: −0.507 eV per atom, from hcp Zr (space group P6_3/mmc) and α-Ga (space group Cmce).", "Magnetism: no moments. No lower state came from starting with parallel or opposed spins.", "Band gap (PBE+D3): none, so it is a metal. The density of states at the Fermi level, averaged over about 0.1 eV, is 0.88 per eV per atom."]}, "run_times": {"this_calculation": ["PBE+D3 single point, 16 runs: from 3 s (6 atoms, 256 k-points, light settings) to 44 s (6 atoms, 256 k-points, spin-polarised, light settings) on 4 vCPUs, summing to 2.0 min.", "PBE+D3 relaxation, 2 runs (6 atoms): 6 s (7×7×7 k-mesh, 6 steps) and 7 s (9×9×9 k-mesh, 4 steps) on 4 vCPUs (AMD EPYC).", "PBE+D3 single point with band energies (6 atoms, 360 k-points, bands at 163 k-points): 6 s on 4 vCPUs (AMD EPYC).", "s-dftd3, D3 dispersion energies at several volumes (6 atoms): 1 s on 4 vCPUs (AMD EPYC).", "Together these used 9.5 vCPU-minutes."]}}